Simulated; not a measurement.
{"material": "AlN with Gd on 25% of the cation sites, stress-free", "wanted": "its permittivity, stiffness and piezoelectric constants", "series": ["AlN with 12 X on cation sites, in a cell of 48 formula units, stress-free: the element X changes", "AlN with n Gd on cation sites, in a cell of 48 formula units, stress-free: the number n changes"], "method": "Plane-wave PAW DFT in our DFT code, at 0 K, in a neutral periodic cell of 48 formula units, Al36Gd12N48, with a smooth cutoff centred at 570 eV (510 in HSE06). Structures were searched with the learned potential PET-MAD, and relaxed on the forces of r²SCAN+rVV10. The cations are in one fixed quasi-random arrangement. The cell's a and c are relaxed, and it keeps its hexagonal shape. The 4f shell of Gd is held in the core. Values in r²SCAN, PBEsol, LDA and HSE06 are each relaxed again in that functional, on its own lattice. Gaps are between the last filled and the first empty level on four k-points that include Γ, after a search for lower electronic states. Optical permittivities and Born charges are by perturbation theory, on k-points that our DFT code refines. The ions' harmonic response, the stiffness and the Berry phases are by finite differences on the k-point (¼, ¼, ¼), and in HSE06 on those four points.", "definitions": "Permittivities are relative and at fixed strain, stiffnesses are at fixed field, and piezoelectric constants are the proper ones. All are those of one domain, with no part from moving walls, hopping defects or a change of phase. Axis 3 is c, from a cation to the anion that it bonds along c, and the tensors are averaged about it. d33f = e33/C33 and e31f = e31 − e33·C13/C33 are a clamped film's, kt² = e33²/(e33² + ε₀·ε33·C33), and the sound speed is the longitudinal one at open circuit. The effective polar frequency is that at which one vibration with all the Born charges' strength would give the ions' part of the permittivity. The shifts are means along axis 3, for a field or a strain along it, and linearity is tested only there. Coordinations are Hoppe's effective ones.", "known_errors": ["Mean errors of r²SCAN+rVV10 against measurements at room temperature, with marks that were set beforehand: undoped wurtzites' stiffness, 5% on 15 values (mark 10%); undoped wurtzites' piezoelectric constants, 17% on 6 values (mark 20%); undoped wurtzites' static permittivity, 8% on 5 values (mark 15%); AlScN's stiffness, 5% on 14 values (mark 10%) and 8% on 6 changes with doping (mark 50%); AlScN's piezoelectric constants e, 10% on 11 values (mark 20%) and 22% on 2 changes with doping (mark 50%); AlScN's piezoelectric constants d, 13% on 7 values (mark 30%); d33 in wurtzite alloys other than AlScN, 57% on 4 values (mark 30%), which misses; their gain in d33, 37% on 6 changes with doping (mark 50%); AlN alloys' coupling, 36% on 7 values (mark 30%) and 65% on 2 changes with doping (mark 50%), which misses; AlN alloys' sound speed, 6% on 5 values (mark 7%) and 20% on 3 changes with doping (mark 50%); AlN alloys' static permittivity, 19% on 8 values (mark 20%); wurtzites' optical permittivity, 12% on 11 values (mark 10%) and 37% on 5 changes with doping (mark 50%), which misses.", "For AlN and its alloys alone, the sizes were off by these amounts: static permittivity −35 to +15% (9 values); constants e −13 to +24% (14 values); constants d −22 to +28% (9 values); coupling −4 to +94% (7 values); stiffness −16 to +14% (19 values); optical permittivity −6 to −3% (3 values).", "Most alloys' measured values are films' or resonators', and laboratories differ by up to about half, so that error may not all be the method's. Strained films, GaN's piezoelectric constants and hosts other than AlN, GaN and ZnO weren't checked against measurements.", "Against denser k-meshes, in three alloys, the semilocal permittivities, stiffnesses and e33 moved by 0.2% at most, and the shears' e by under 2%.", "In 8 polar cells VASP, along our DFT code's patterns of shifts, differed on average by 12.6% in the ions' part of ε33, 1.2% in e33 and 0.3% in C33.", "In 12 nitride alloys, the standard deviation between two or three quasi-random arrangements was 0 to 8% in e33, 1 to 12% in d33f and 0 to 5% in ε33."], "phases": {"wurtzite": {"static_permittivity_33": {"r²SCAN+rVV10": 12.56, "r²SCAN": 12.63, "PBEsol": 13.36, "LDA": 13.09, "HSE06": 12.51}, "static_permittivity_11": {"r²SCAN+rVV10": 10.22, "r²SCAN": 10.24, "PBEsol": 10.76, "LDA": 10.59, "HSE06": 10.03}, "optical_permittivity_33": {"r²SCAN+rVV10": 5.22, "r²SCAN": 5.2, "PBEsol": 5.73, "LDA": 5.65, "HSE06": 5.01}, "optical_permittivity_11": {"r²SCAN+rVV10": 5.16, "r²SCAN": 5.13, "PBEsol": 5.64, "LDA": 5.58, "HSE06": 4.92}, "e33_C_per_m2": {"r²SCAN+rVV10": 1.7, "r²SCAN": 1.64, "PBEsol": 1.83, "LDA": 1.91, "HSE06": 1.71}, "e31_C_per_m2": {"r²SCAN+rVV10": -0.72, "r²SCAN": -0.69, "PBEsol": -0.74, "LDA": -0.77, "HSE06": -0.72}, "e15_C_per_m2": {"r²SCAN+rVV10": -0.45, "r²SCAN": -0.42, "PBEsol": -0.44, "LDA": -0.47, "HSE06": -0.43}, "d33_pm_per_V": {"r²SCAN+rVV10": 10.2, "r²SCAN": 9.8, "PBEsol": 12.4, "LDA": 12.4, "HSE06": 10.4}, "d31_pm_per_V": {"r²SCAN+rVV10": -4.7, "r²SCAN": -4.4, "PBEsol": -5.5, "LDA": -5.6, "HSE06": -4.7}, "d15_pm_per_V": {"r²SCAN+rVV10": -5.5, "r²SCAN": -5.2, "PBEsol": -5.9, "LDA": -6.1, "HSE06": -5.2}, "d33f_pm_per_V": {"r²SCAN+rVV10": 6.25, "r²SCAN": 6.07, "PBEsol": 7.32, "LDA": 7.28, "HSE06": 6.36}, "e31f_C_per_m2": {"r²SCAN+rVV10": -1.44, "r²SCAN": -1.38, "PBEsol": -1.57, "LDA": -1.65, "HSE06": -1.45}, "thickness_coupling_kt2_percent": {"r²SCAN+rVV10": 8.7, "r²SCAN": 8.2, "PBEsol": 10.2, "LDA": 10.7, "HSE06": 8.9}, "C33_GPa": {"r²SCAN+rVV10": 272, "r²SCAN": 271, "PBEsol": 250, "LDA": 262, "HSE06": 269}, "C11_GPa": {"r²SCAN+rVV10": 279, "r²SCAN": 278, "PBEsol": 263, "LDA": 275, "HSE06": 278}, "C12_GPa": {"r²SCAN+rVV10": 130, "r²SCAN": 126, "PBEsol": 126, "LDA": 133, "HSE06": 127}, "C13_GPa": {"r²SCAN+rVV10": 116, "r²SCAN": 113, "PBEsol": 114, "LDA": 121, "HSE06": 115}, "C44_GPa": {"r²SCAN+rVV10": 80, "r²SCAN": 81, "PBEsol": 75, "LDA": 77, "HSE06": 82}, "sound_speed_along_c_km_per_s": {"r²SCAN+rVV10": 7.68, "r²SCAN": 7.66, "PBEsol": 7.43, "LDA": 7.53, "HSE06": 7.65}, "gap_eV": {"r²SCAN+rVV10": 3.12, "r²SCAN": 3.15, "PBEsol": 2.69, "LDA": 2.67, "HSE06": 3.9}, "lattice_constants_A": {"r²SCAN+rVV10": [3.287, 5.167], "r²SCAN": [3.293, 5.177], "PBEsol": [3.293, 5.158], "LDA": [3.266, 5.115], "HSE06": [3.292, 5.163]}, "what_explains_them_in_r²SCAN+rVV10": {"c_over_a": 1.572, "mean_u": 0.3877, "least_and_most_buckling_of_a_column_A": [0.17, 0.75], "volume_per_cation_site_A3": 24.17, "density_g_per_cm3": 5.053, "by_element": {"Al": {"coordination": 3.9, "bond_A": 1.915, "bader_charge_e": 2.48, "born_charge_11_33_e": [2.62, 2.71], "shift_against_N_pm_per_MV_per_cm": 0.27, "shift_against_N_pm_per_percent_of_strain": 0.82}, "Gd": {"coordination": 4.1, "bond_A": 2.255, "bader_charge_e": 1.86, "born_charge_11_33_e": [3.21, 3.41], "shift_against_N_pm_per_MV_per_cm": 0.48, "shift_against_N_pm_per_percent_of_strain": 2.09}, "N": {"coordination": 3.4, "bond_A": 1.943, "bader_charge_e": -2.33, "born_charge_11_33_e": [-2.77, -2.89]}}, "largest_shear_stress_that_the_held_shape_leaves_GPa": 2.0, "effective_polar_frequency_11_33_per_cm": [553, 478], "ions'_part_of_the_permittivity_33": {"linear": 7.34, "between fields of ±1 MV/cm": 7.32}, "with_the_ions_clamped": {"e33_C_per_m2": -0.56, "C33_GPa": 385}, "ions'_part_of_e33_C_per_m2": {"linear": 2.26, "between strains of ±0.5%": 2.26}}, "second_code": {"method": "VASP 6.6.1, in r²SCAN+rVV10 at 600 eV on a shifted 2×2×2 k-mesh, from its own forces, stresses and Berry phases at our DFT code's structure, with the ions free only along our DFT code's patterns of shifts", "ions'_part_of_the_permittivity_33": {"our DFT code": 7.34, "VASP": 7.14}, "e33_C_per_m2": {"our DFT code": 1.7, "VASP": 1.71}, "C33_GPa": {"our DFT code": 272, "VASP": 272}}}}, "changes": {"from": "AlN, stress-free", "the wurtzite phase's static permittivity along c": {"r²SCAN+rVV10": 3.41, "r²SCAN": 3.46, "PBEsol": 3.57, "LDA": 3.56, "HSE06": 3.36, "methods_agree_on_the_sign": "yes"}, "the wurtzite phase's e33, in C/m²": {"r²SCAN+rVV10": 0.19, "r²SCAN": 0.18, "PBEsol": 0.24, "LDA": 0.27, "HSE06": 0.18, "methods_agree_on_the_sign": "yes"}, "the wurtzite phase's d33 with its plane clamped, in pm/V": {"r²SCAN+rVV10": 2.33, "r²SCAN": 2.26, "PBEsol": 2.84, "LDA": 2.85, "HSE06": 2.34, "methods_agree_on_the_sign": "yes"}, "the wurtzite phase's thickness coupling kt², in %": {"r²SCAN+rVV10": 1.9, "r²SCAN": 1.8, "PBEsol": 2.6, "LDA": 2.8, "HSE06": 1.8, "methods_agree_on_the_sign": "yes"}, "the wurtzite phase's C33, in GPa": {"r²SCAN+rVV10": -112, "r²SCAN": -113, "PBEsol": -104, "LDA": -109, "HSE06": -112, "methods_agree_on_the_sign": "yes"}}, "r²SCAN+rVV10_structure_of_the_wurtzite_phase": {"cell_A": [[9.862, 0.0, 0.0], [0.0, 11.387, 0.0], [0.0, 0.0, 10.333]], "fractional_positions": {"Al": "0.0002 0.0074 0.9957; 0.1570 0.2537 0.0038; 0.9953 0.1608 0.2482; 0.1602 0.4116 0.2418; 0.9889 0.0034 0.5025; 0.1403 0.2571 0.4966; 0.9889 0.1712 0.7491; 0.1490 0.4156 0.7531; 0.9981 0.4988 0.9926; 0.0054 0.6747 0.2570; 0.1523 0.9252 0.2657; 0.9883 0.4976 0.5058; 0.1481 0.7571 0.5064; 0.9835 0.6627 0.7418; 0.1514 0.9193 0.7452; 0.3241 0.1783 0.2705; 0.5073 0.4059 0.2663; 0.5131 0.2466 0.4881; 0.3315 0.4936 0.0094; 0.5045 0.7471 0.9949; 0.5133 0.9261 0.2652; 0.5174 0.7511 0.5103; 0.5128 0.9082 0.7416; 0.8373 0.2461 0.9923; 0.6757 0.1563 0.2676; 0.6815 0.9946 0.5034; 0.8329 0.2494 0.5082; 0.6781 0.1604 0.7386; 0.8404 0.4172 0.7515; 0.6657 0.5033 0.9957; 0.8371 0.7454 0.9910; 0.8450 0.9197 0.2552; 0.6818 0.5034 0.5107; 0.8342 0.7506 0.5052; 0.6829 0.6718 0.7522; 0.8449 0.9136 0.7442", "Gd": "0.1370 0.7517 0.9976; 0.3349 0.9944 0.0122; 0.5121 0.2597 0.0202; 0.3345 0.9945 0.4859; 0.3202 0.1641 0.7364; 0.5093 0.4123 0.7349; 0.3366 0.6735 0.2416; 0.3187 0.4929 0.4821; 0.3302 0.6765 0.7447; 0.6797 0.9906 0.9943; 0.8455 0.4105 0.2437; 0.6730 0.6747 0.2394", "N": "0.0014 0.0039 0.1872; 0.1546 0.2479 0.1920; 0.9896 0.1634 0.4365; 0.1217 0.4083 0.4213; 0.9959 0.0101 0.6871; 0.1289 0.2636 0.6805; 0.9988 0.1695 0.9378; 0.1609 0.4161 0.9433; 0.0286 0.5234 0.1742; 0.1519 0.7707 0.2134; 0.9934 0.6619 0.4439; 0.1329 0.9125 0.4451; 0.9969 0.5013 0.6908; 0.1296 0.7608 0.6931; 0.9673 0.6455 0.9206; 0.1492 0.9347 0.9255; 0.3307 0.0079 0.2433; 0.5052 0.2390 0.2409; 0.3204 0.2002 0.4550; 0.5296 0.4129 0.4525; 0.3326 0.9664 0.7045; 0.5215 0.2258 0.6705; 0.3192 0.1829 0.9538; 0.4983 0.4401 0.9463; 0.3370 0.4669 0.2039; 0.5029 0.7882 0.1716; 0.3320 0.6968 0.4743; 0.5342 0.9043 0.4438; 0.3054 0.4870 0.6932; 0.5327 0.7515 0.6887; 0.3408 0.6577 0.9789; 0.5037 0.8930 0.9183; 0.6756 0.9993 0.2154; 0.8293 0.2232 0.1791; 0.6792 0.1588 0.4499; 0.8308 0.4130 0.4618; 0.6792 0.9948 0.6935; 0.8320 0.2531 0.6922; 0.6857 0.1738 0.9193; 0.8333 0.4124 0.9484; 0.6472 0.4854 0.1785; 0.8630 0.7643 0.1768; 0.6739 0.6631 0.4563; 0.8381 0.9121 0.4426; 0.6974 0.5151 0.6950; 0.8349 0.7546 0.6880; 0.6707 0.6679 0.9488; 0.8657 0.9007 0.9279"}}, "run_times": ["one phase's search with PET-MAD, and its r²SCAN+rVV10 relaxations in our DFT code (96 atoms): 196 s on 4 vCPUs (AMD EPYC).", "one phase's search with PET-MAD, and its r²SCAN+rVV10 relaxations in our DFT code (96 atoms): 217 s on 8 vCPUs (AMD EPYC).", "r²SCAN+rVV10 relaxations and responses to fields and strains, for 1 phase, in our DFT code (96 atoms): 1,252 s on 8 vCPUs (AMD EPYC).", "the phases relaxed again in r²SCAN, in our DFT code, with steps from PET-MAD (96 atoms): 45 s on 4 vCPUs (AMD EPYC).", "r²SCAN relaxations and responses to fields and strains, for 1 phase, in our DFT code (96 atoms): 636 s on 8 vCPUs (AMD EPYC).", "the phases relaxed again in PBEsol, in our DFT code, with steps from PET-MAD (96 atoms): 46 s on 4 vCPUs (AMD EPYC).", "PBEsol relaxations and responses to fields and strains, for 1 phase, in our DFT code (96 atoms): 574 s on 8 vCPUs (AMD EPYC).", "the phases relaxed again in LDA, in our DFT code, with steps from PET-MAD (96 atoms): 64 s on 4 vCPUs (AMD EPYC).", "LDA relaxations and responses to fields and strains, for 1 phase, in our DFT code (96 atoms): 370 s on 8 vCPUs (AMD EPYC).", "HSE06 relaxations and responses to fields and strains, for 1 phase, in our DFT code (96 atoms): 153 s on one H100."]}